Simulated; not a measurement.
{"formula": "Ca2HfSnN4", "space_group": "P2/m", "property": "relaxed structure and formation energy", "method": {"name": "r²SCAN", "program": "dft", "known_error": "On compounds other than oxides and halides in our tests, it missed measured formation enthalpies by 0.06 eV per atom and volumes by 1.6% on average. Its competing phases and elements may have used any of our builds. Put on one zero, their energies agreed within 0.13 meV per atom in nine of ten, but about one magnetic run in fifty ended in another state."}, "notes": ["A learned potential took the relaxation's first steps, and DFT finished it. No distortion of lower symmetry was looked for, except any that an order of spins or orbitals brings, so the crystal may be unstable against one.", "The values with spin–orbit coupling rest on a further run, with no atom moved. All the others leave it out.", "The hull is built from a list of measured and predicted phases of these elements, in the same method. Most of those were relaxed by a learned potential and then loosely by DFT, which in a few left the potential's cell as it was.", "In our tests the cohesive energies of 22 transition metals missed by 0.4 eV per atom on average, and a compound carries its elements' errors in proportion.", "A label such as Ca1 counts that element's sites, in the structure's order.", "Through its 6 N, Ca1 shares edges with 6 Ca, 4 Hf and 2 Sn, and corners with 6 Sn. Through its 6 N, Ca2 shares edges with 6 Ca, 2 Hf and 4 Sn, and corners with 6 Hf. Through its 6 N, Hf shares edges with 6 Ca, 2 Hf and 4 Sn, and corners with 6 Ca. Through its 6 N, Sn shares edges with 6 Ca, 4 Hf and 2 Sn, and corners with 6 Ca.", "The formation energy is relative to fcc Ca, hcp Hf, grey Sn and N₂ molecules.", "Our list of phases has no other structure of this formula, so none was compared.", "The gap in r²SCAN is typically 20 to 30% too narrow, by our tests."], "values": {"formation_energy_eV_per_atom": -1.166, "energy_above_hull_meV_per_atom": 46, "cohesive_energy_eV_per_atom": 5.28, "band_gap_eV": 1.58, "gap_is_direct": false, "least_direct_gap_eV": 1.74, "density_g_per_cm3": 6.87, "volume_Å3_per_atom": 13.09, "magnetic_order": "none", "formation_energy_with_spin_orbit_eV_per_atom": -1.162, "band_gap_with_spin_orbit_eV": 1.55, "least_direct_gap_with_spin_orbit_eV": 1.7, "dimensions_of_bonding": 3, "is_polar": false, "nearest_neighbours_Å": {"Hf–N": 2.23, "Sn–N": 2.24, "Ca–N": 2.44}, "neighbours": {"Ca1": "6 N (2 at 2.44 and 4 at 2.47 Å) [CaN₆ octahedron, angles 83 to 97°]", "Ca2": "6 N (4 at 2.47 and 2 at 2.51 Å) [CaN₆ octahedron, angles 83 to 97°]", "Hf": "6 N (4 at 2.23 and 2 at 2.26 Å), 2 Hf at 3.28 Å and 4 Sn at 3.30 Å [HfN₆ octahedron, angles 85 to 95°]", "Sn": "6 N (4 at 2.24 and 2 at 2.33 Å), 2 Sn at 3.28 Å and 4 Hf at 3.30 Å [SnN₆ octahedron, angles 85 to 95°]", "N1": "2 Hf at 2.23 Å, 1 Sn at 2.33 Å and 3 Ca (1 at 2.44 and 2 at 2.47 Å)", "N2": "2 Sn at 2.24 Å, 1 Hf at 2.26 Å and 3 Ca (2 at 2.47 and 1 at 2.51 Å)"}, "shortest_distances_of_other_pairs_Å": {"Ca–Ca": 3.28, "Ca–Hf": 3.36, "Ca–Sn": 3.36}, "lowest_mixture_of_other_formulas": [{"formula": "CaHfN2", "space_group": "R-3m", "share_of_atoms": 0.5, "formation_energy_eV_per_atom": -1.818, "structure_is_from": "the Materials Project"}, {"formula": "CaSnN2", "space_group": "R-3m", "share_of_atoms": 0.5, "formation_energy_eV_per_atom": -0.604, "structure_is_from": "Alexandria"}], "energy_above_that_mixture_meV_per_atom": 46}, "structure": {"cell": {"a": 5.728, "b": 3.281, "c": 5.915, "beta": 109.63}, "sites": [["Ca", "1a", 0, 0, 0], ["Ca", "1e", 0.5, 0.5, 0], ["Hf", "1f", 0, 0.5, 0.5], ["Sn", "1g", 0.5, 0, 0.5], ["N", "2m", 0.2302, 0, 0.719], ["N", "2n", 0.2607, 0.5, 0.2854]], "relaxed_in": "r²SCAN", "before_relaxation": {"source": "a calculated one from the Alexandria database", "space_group": "P2/m", "cell": {"a": 5.775, "b": 3.301, "c": 5.958, "beta": 109.78}, "sites": [["Ca", "1a", 0, 0, 0], ["Ca", "1e", 0.5, 0.5, 0], ["Hf", "1f", 0, 0.5, 0.5], ["Sn", "1g", 0.5, 0, 0.5], ["N", "2m", 0.2281, 0, 0.7195], ["N", "2n", 0.2589, 0.5, 0.2849]]}}, "notes_on_the_results": {"notes": ["No moments survive from a start with parallel spins.", "The band gap is indirect, from Γ to the zone-boundary point k = (0.5, 0.5, −0.5). The least direct gap lies at Γ. Here k is in the reciprocal axes of the conventional cell."]}, "run_times": {"relaxation_and_ground_state": ["The learned potential PET-MAD, first guess at the structure, which DFT may not use (8 atoms): 15 s on 4 vCPUs (Intel Xeon).", "r²SCAN single point, 3 runs (8 atoms): from 5 s (54 k-points) to 17 s (384 k-points) on 4 vCPUs (AMD EPYC), summing to 32 s.", "r²SCAN relaxation (8 atoms, 96 k-points, 6 steps): 15 s on 4 vCPUs (AMD EPYC).", "r²SCAN single point with band energies, 2 runs (8 atoms, 96 k-points): 10 s (bands at 21 k-points) and 15 s (bands at 144 k-points) on 4 vCPUs.", "r²SCAN+SOC single point with band energies (8 atoms, 54 k-points, bands at 12 k-points): 19 s on 4 vCPUs (AMD EPYC).", "Together these used 7.1 vCPU-minutes."]}}